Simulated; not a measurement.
{"fragment": "SiN", "formula": "SiN", "face": "Mo(321)", "about": "Part of a survey of atoms and small clusters of C, B, Si and P, some with N or O, which a precursor or co-reactant might leave in the thermal atomic layer deposition of Mo on itself. The slab was cut from the crystal at rev-vdW-DF2's lattice (a = 3.149 Å), and is 8.2 Å thick, with its lowest 45% of atoms held. It has narrow (110) terraces, between close-packed steps. In rev-vdW-DF2's tests of this slab with Cl, CO and an adatom, a finer k-mesh than the energies' moved an energy of adsorption by up to 0.02 eV (0.9%), a wider cell (where the site was the same) by 0.010 eV (0.5%), and more held layers by 0.007 eV (0.4%), where the percentages are of those energies' mean size.", "method": "Plane-wave PAW DFT. rev-vdW-DF2 made the structures and vibrations, from starts that learned potentials proposed, and r²SCAN+rVV10, optB88-vdW and RPBE are single points on those structures. optB88-vdW is close kin to rev-vdW-DF2, so their agreement shows little, and RPBE has no dispersion, so it binds large fragments too weakly. A star marks what is adsorbed. Each fragment is alone in its cell on a clean face, where a film that grows is crowded and rough. Energies are electronic, with no zero-point energy unless they say so. The slab is Mo66, with its lowest 30 atoms held, in a cell of 1.11 nm² by 22.5 Å, with a dipole correction. Its k-mesh is 2×2 shifted for structures and 3×3 for energies, which are extrapolated from a Gaussian smearing of 0.2 eV. Each energy had a search for lower electronic states. rev-vdW-DF2's also tested for a magnet, and the other methods have spin only where it found one. Free molecules and solids were relaxed in rev-vdW-DF2 too, in cells and meshes of their own, and each method has one cutoff for them and the slab. Atoms count as bonded within 1.22 times the sum of their covalent radii plus 0.1 Å, and hollows of different stacking aren't told apart. Wavenumbers are with the slab held still, so by the reduced mass the stretch of a bond to one of its atoms is too low, by up to about half where that atom is much the lighter.", "search": "The learned potential PET-MAD relaxed 40 starts, which were made by docking it at random sites. It then tried 16 changes to the lowest. Another learned potential relaxed 48 more starts. DFT relaxed 5 of the proposed structures.", "known_errors": ["Against 9 binding energies of H, O and small molecules on Ru, Rh and Ir, derived from measurements, the mean absolute error was 0.33 eV (29% of the mean size) in rev-vdW-DF2, 0.49 (43%) in r²SCAN+rVV10, 0.33 (29%) in optB88-vdW and 0.29 (25%) in RPBE. In rev-vdW-DF2, all of them were too strong. RPBE's error is mostly that of NH₃ and two alkanes, which it binds too weakly or not at all. In rev-vdW-DF2, 7 differences between them of over 0.2 eV (0.61 on average) were 25% off, and 100% had the right sign. So rev-vdW-DF2 missed our pass mark (0.2 eV and 25%, with differences under 50% off and 85% right in sign). Trends between faces are barely tested. No measured case had a halogen, a precursor or a large ligand, or was on Mo or a compound.", "No measured case had B, Si, P, a bare cluster or a C–C scission, and the error in an energy of formation grows with each atom.", "A random 75 early fragments were searched again, about three times as hard and from another seed. In rev-vdW-DF2 that found a state over 0.1 eV lower (3% of a mean formation energy) in 6 of them, by at most 0.8 eV. The larger ones among them had had about 50 to 65 starts on PET-MAD, where later ones have 112."], "formation_energy_eV": {"reaction": "NH3(g) + SiH4(g) → SiN* + 3.5 H2(g)", "rev-vdW-DF2": -2.21, "r²SCAN+rVV10": -2.24, "optB88-vdW": -2.08, "RPBE": -1.42, "range": "0.82 eV, 41% of their mean size (0.16 eV without RPBE)", "signs": "agree"}, "in_rev-vdW-DF2": {"bonded": "N to 3 Mo; Si to 4 Mo", "bonds_to_the_slab_Å": {"N1–Mo(s)": [1.99, 2.1, 2.28], "Si2–Mo(s)": [2.43, 2.68, 2.73, 2.76]}, "own_bonds_Å": {"N1–Si2": 1.74}, "bader_charge_e": -1.09, "bader_charges_e": {"N1": -1.68, "Si2": 0.58}, "work_function_eV": {"clean": 4.45, "with_it": 4.5}, "d_band_centre_of_the_bonded_atoms_when_clean_eV": -0.19, "largest_move_of_a_slab_atom_Å": 0.21, "wavenumbers_cm-1": "109 243 280 333 421 795", "poses_and_their_eV_above_it_on_the_structures_mesh": [["N to 3 Mo; Si to 4 Mo", 0.0], ["N to 2 Mo; Si to 6 Mo", 0.03], ["N to 4 Mo; Si to 6 Mo", 0.13], ["N to 3 Mo; Si to 4 Mo", 0.15], ["N to 3 Mo; Si to 6 Mo", 0.48]], "structure_Å": "N1 0.00 0.00 0.72; Si2 1.72 0.27 0.82; Mo(s) 0.32 0.74 -1.41; Mo(s) 0.35 -1.95 0.00; Mo(s) -1.89 -0.02 0.08; Mo(s) 2.37 -1.18 -1.45; Mo(s) 3.31 1.31 -0.71"}, "run_times": ["a search for a fragment's poses with the learned potential PET-MAD (68 atoms): 64 s on 16 vCPUs (AMD EPYC).", "relaxations with a learned potential, and not DFT (68 atoms): 4 s on one shared H100.", "rev-vdW-DF2 relaxation of a slab, 6 runs (66 to 68 atoms): 29 to 127 s each on 16 vCPUs (AMD EPYC, Intel Xeon).", "rev-vdW-DF2 single point on a slab, with a search for lower electronic states, 4 runs (66 to 68 atoms): 15 to 329 s each on 16 vCPUs (AMD EPYC).", "r²SCAN+rVV10 single point on a slab, with a search for lower electronic states, 2 runs (66 to 68 atoms): 109 to 133 s each on 16 vCPUs (AMD EPYC).", "optB88-vdW single point on a slab, with a search for lower electronic states, 2 runs (66 to 68 atoms): 31 to 37 s each on 16 vCPUs (AMD EPYC).", "RPBE single point on a slab, with a search for lower electronic states, 2 runs (66 to 68 atoms): 29 to 46 s each on 16 vCPUs (AMD EPYC).", "rev-vdW-DF2 force constants of an adsorbate by finite differences in the DFT code (68 atoms): 198 s on 16 vCPUs (AMD EPYC)."]}